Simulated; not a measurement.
{"formula": "Na3VO3Se", "space_group": "R3c", "property": "band gap", "method": {"name": "HSE06, without phonons or spin–orbit coupling, but for the values that name the coupling", "program": "dft"}, "notes": ["Coordinates of k are in the reciprocal axes of the conventional cell."], "structure": {"cell": {"a": 8.665, "c": 12.248}, "sites": [["Na", "18b", 0.0025, 0.3187, 0], ["V", "6a", 0, 0, 0.2866], ["O", "18b", 0.147, 0.4809, 0.4944], ["Se", "6a", 0, 0, 0.0936]], "relaxed_in": "r²SCAN", "starting_structure": "a calculated one, made by putting other elements into a structure from the Materials Project or the Crystallography Open Database and relaxing it with the learned potential PET-OMat"}, "values": {"band_gap_eV": 4.09, "gap_type": "direct", "valence_top_at": "Γ", "conduction_bottom_at": "Γ", "least_direct_gap_eV": 4.09, "band_gap_with_spin_orbit_eV": 4.01}, "ground_state": {"method": "r²SCAN", "program": "dft", "energy_above_hull_meV_per_atom": 0, "band_gap_eV": 3.16, "magnetic_order": "none"}, "notes_on_the_results": {"notes": ["The valence bands are as high at a point near k = (0.15, 0.15, 0), to within 0.01 eV.", "The gap with spin–orbit coupling is HSE06's, less the 0.08 eV that the coupling takes from the gap in r²SCAN on this structure."], "on_the_method": {"known_error": "In our tests on 35 oxides of early transition metals to which it gave over 4 eV, HSE06's gap was always wider than the measured one, mostly an edge of absorption, by 1.0 eV on average."}}, "run_times": {"this_property": ["HSE06 single point with band energies (16 atoms, 3×3×3 k-mesh, bands at 6 k-points): 33 s on 16 vCPUs (AMD EPYC).", "r²SCAN+SOC single point with band energies (16 atoms, 50 k-points, with a search for the band edges over many further k-points): 36 s on 16 vCPUs (AMD EPYC).", "Together these used 18 vCPU-minutes.", "Of these, the runs added for a study of the band edges with spin–orbit coupling (methods run: r²SCAN+SOC) used 9.6 vCPU-minutes.", "A calculation may also rest on runs that weren't added for it."]}}